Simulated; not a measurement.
{"molecule": "Pt(C2Me2)(CO)2", "what": "The cross section and rate for the ionisation of (2-butyne)dicarbonylplatinum by electrons, with its polarisability, in the gas", "formula": "C6H6O2Pt", "ligands": {"C2Me2": "2-butyne", "CO": "carbonyl"}, "about": "Each species is calculated as one molecule in vacuum, in its lowest form found. Molecules are chosen to fill series, and some have never been made.", "series": ["The ions of Pt(CO)2L (L neutral), in the gas"], "method": {"structure": "The lowest form found of the neutral, a singlet, from starts that the learned potential OrbMol-v2 proposed. It was relaxed in ωB97X-D3(BJ), in PySCF.", "cross_section": "The binary-encounter-Bethe (BEB) model of Kim and Rudd (Phys. Rev. A 50, 3954), a formula with no fitted constant, on the binding and kinetic energies of Hartree–Fock orbitals from PySCF 2.15.1. Those are in def2-TZVP. The level with the largest share (99%) of the orbital that ωB97X-D3(BJ)'s ion lacks is moved to ωB97M-V's vertical ionisation energy, as is any that lies above that, and the others keep Hartree–Fock's energies, which are often too deep. The rates depend strongly on those levels, so they're rougher than the peak. It's the total over all the ions that a collision gives, but leaves out excitation followed by autoionisation. Orbitals of like energies are listed together. Atoms beyond Ne have that basis uncontracted, and SBKJC core potentials, after Huo and Kim (Chem. Phys. Lett. 319, 576). Ionisation from those cores is left out.", "on_G₀W₀'s_levels": "The same sum, on ωB97X-D3(BJ)'s orbitals in that basis, with their binding energies from PySCF's G₀W₀ (density-fitted, by analytic continuation), and with no level moved. Each estimates a band of the photoelectron spectrum, without spin–orbit coupling, though beyond about 20 eV a real band often breaks up into satellites. Levels that DFT puts deeper than 40 eV only keep DFT's energies, and are marked so. A level's make-up is Löwdin's, in the free atoms' orbitals.", "dipole_and_polarisability": "ωB97M-V without its VV10 term, in PySCF, with all electrons in x2c-TZVPPall and diffuse functions. The polarisability is the electronic part alone, from the dipole in small static fields."}, "checks_against_measurements": ["On 1 measured peak cross section of a transition metal's compound, BEB on Hartree–Fock's levels is off by 0.30 Å² (2.0%), but that is too few to judge. BEB on G₀W₀'s levels is off by 9.7%.", "The rates, and the cross sections away from the peak, aren't checked.", "On 23 measured first photoelectron bands of transition metals' compounds (mostly closed shells), G₀W₀ is off by a mean of 0.25 eV (2.6%) and at most 0.7 eV, which passes the limit of 5% that was set beforehand. Their deeper levels aren't checked.", "On 16 measured polarisabilities (of hydrides, halides, three metallocenes and OsO4), ωB97M-V is off by a mean of 0.31 Å³ (3.6%), which passes the limit of 6% that was set beforehand, as do its trends. It had no case like this one, so this counts as unchecked."], "vertical_ionisation_energy_eV": {"ωB97M-V": 8.31, "PBE0-D3(BJ)": 8.28, "r²SCAN-D4": 8.21, "B2GP-PLYP-D3(BJ)": 8.38}, "Hartree–Fock_orbitals_[binding_eV,kinetic_eV,electrons]": [[8.9, 39.9, 2, "moved to the ionisation energy"], [9.9, 46.7, 2], [10.1, 41.2, 2], [11.1, 56.0, 2], [12.0, 61.2, 2], [12.5, 51.4, 2], [12.9, 50.3, 2], [15.4, 26.3, 4], [15.9, 25.6, 2], [16.1, 28.6, 2], [16.4, 36.7, 2], [17.6, 52.5, 6], [17.8, 42.0, 2], [17.9, 50.7, 2], [19.0, 49.6, 4], [22.3, 66.4, 4], [25.1, 39.2, 2], [27.0, 36.1, 2], [29.3, 41.6, 2], [41.3, 77.8, 4], [71.2, 63.8, 6], [121.3, 49.0, 2], [307.3, 436.0, 12], [562.3, 794.4, 4]], "BEB_cross_section_Å²": {"10 eV": 0.315, "12 eV": 1.16, "15 eV": 2.89, "20 eV": 6.58, "30 eV": 12.9, "50 eV": 18.5, "70 eV": 20.0, "100 eV": 19.9, "200 eV": 16.3, "500 eV": 9.88, "1000 eV": 6.06}, "its_peak": {"eV": 82, "Å²": 20.2}, "BEB_rate_coefficient_for_Maxwellian_electrons_m³_per_s": {"kT = 2 eV": {"value": 6.1e-16, "with_the_methods'_highest_and_lowest_ionisation_energies": [6e-16, 6.4e-16]}, "kT = 3 eV": {"value": 4.3e-15, "with_the_methods'_highest_and_lowest_ionisation_energies": [4.2e-15, 4.4e-15]}, "kT = 5 eV": {"value": 2.6e-14, "with_the_methods'_highest_and_lowest_ionisation_energies": [2.5e-14, 2.6e-14]}, "kT = 10 eV": {"value": 1.3e-13, "with_the_methods'_highest_and_lowest_ionisation_energies": [1.3e-13, 1.3e-13]}}, "on_G₀W₀'s_levels": {"G₀W₀_levels_[binding_eV,kinetic_eV,electrons,make-up]": [[8.4, 44.2, 2, "60% C 2p, 27% Pt 5d"], [9.2, 43.6, 2, "38% C 2p, 36% Pt 5d"], [9.2, 48.2, 2, "39% C 2p, 31% Pt 5d"], [9.6, 54.8, 2, "67% Pt 5d"], [10.2, 61.1, 2, "88% Pt 5d"], [11.3, 49.6, 4, "50% Pt 5d, 35% C 2p"], [14.5, 26.9, 4, "62% C 2p, 34% H 1s"], [14.8, 26.2, 2, "67% C 2p, 25% H 1s"], [14.9, 30.8, 2, "69% C 2p, 22% H 1s"], [14.9, 36.8, 2, "65% C 2p"], [15.9, 46.8, 2, "43% C 2p, 23% O 2p"], [16.0, 52.4, 8, "60% O 2p, 32% C 2p"], [16.6, 50.5, 2, "27% C 2p, 25% Pt 5d"], [16.6, 53.8, 2, "38% O 2p, 26% C 2p"], [19.2, 63.5, 4, "37% O 2p, 27% C 2s"], [22.0, 40.1, 2, "37% C 2s, 36% C 2p"], [23.6, 37.2, 2, "54% C 2s, 26% H 1s"], [25.0, 42.3, 2, "73% C 2s"], [35.0, 78.9, 4, "57% O 2s"], [63.8, 64.4, 6, "99% Pt 5p", "DFT's"], [109.7, 50.2, 2, "96% Pt 5s", "DFT's"], [281.1, 435.4, 12, "99% C 1s", "DFT's"], [525.4, 793.7, 4, "100% O 1s", "DFT's"]], "BEB_cross_section_Å²": {"10 eV": 0.497, "12 eV": 1.82, "15 eV": 3.99, "20 eV": 8.85, "30 eV": 16.1, "50 eV": 22.0, "70 eV": 23.5, "100 eV": 23.1, "200 eV": 18.7, "500 eV": 11.2, "1000 eV": 6.84}, "its_peak": {"eV": 77, "Å²": 23.5}, "BEB_rate_coefficient_for_Maxwellian_electrons_m³_per_s": {"kT = 2 eV": 8.7e-16, "kT = 3 eV": 6e-15, "kT = 5 eV": 3.4e-14, "kT = 10 eV": 1.7e-13}, "agreement": "Its first level, at 8.38 eV, is within 1% of ωB97M-V's vertical ionisation energy without its spin–orbit shift. Its peak is 17% above that on Hartree–Fock's levels, and its rate at kT = 3 eV is 39% above theirs."}, "in_ωB97M-V": {"dipole_moment_D": 1.64, "mean_polarisability_Å³": 17.1}, "atoms_in_ωB97X-D3(BJ)_Å": "Pt 0.000 0.000 0.000; C -1.280 -3.016 -0.560; C -0.233 -2.020 -0.215; C 0.992 -1.785 0.115; C 2.343 -2.320 0.418; H -2.122 -2.953 0.147; H -0.878 -4.041 -0.535; H -1.683 -2.822 -1.565; H 2.363 -3.418 0.340; H 2.653 -2.036 1.436; H 3.089 -1.906 -0.277; C -1.679 0.903 -0.353; O -2.679 1.404 -0.563; C 1.205 1.461 0.417; O 1.934 2.299 0.665", "run_times": ["ωB97X-D3(BJ) relaxations of a neutral species, with its vibrations, and its single points in four functionals and with spin–orbit coupling, and its ions at that structure, its Hartree–Fock orbitals and its dipole in small fields, in PySCF (15 atoms): 1,168 s on 8 vCPUs (AMD EPYC).", "ωB97X-D3(BJ) single points of a neutral and its cation, with the neutral's Hartree–Fock orbitals and G0W0 levels, in PySCF (15 atoms): 411 s on 8 vCPUs (AMD EPYC)."]}